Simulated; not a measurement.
{"series": "Loss of NHtBu from P(NHtBu)Z2 as a radical, in the gas", "what_changes": "the ligand Z, which stays", "about": "These values are gathered from the members' own records, and the series may have further members that aren't given here. A pair of members is compared in the methods that have both. The methods disagree on it if two put it in opposite orders, each by more than any stated margin, and it's otherwise too close to tell if one is within that margin. Signs are counted likewise. A percentage is null where the mean size is within the margin. Agreement between methods doesn't show that they're right.", "quantities": [{"quantity": "the reaction's enthalpy at 298 K, in kJ/mol", "methods_and_checks": ["Single points, in Gaussian bases, on PBE0-D3(BJ) structures, with shared vibrational and spin–orbit terms. CCSD(T) is in a triple-zeta basis, with MP2's correction to quadruple zeta. A member may never have been made. The check that follows covers only the members that are marked as within it. On 36 measured main-group bond enthalpies (nearly all to H, halogens or alkyls, and none of them to Ga or In), ωB97M-V is off by a mean of 10 kJ/mol (3.1%), and passes the marks that were set beforehand."], "members": [{"member": "PH2(NHtBu) (Z = H)", "ωB97M-V": 306.6, "PBE0-D3(BJ)": 292.4, "r²SCAN-D4": 274.1, "ωB97M(2)": 308.3, "CCSD(T)": 298.0}, {"member": "PMe2(NHtBu) (Z = Me)", "ωB97M-V": 322.7, "PBE0-D3(BJ)": 304.4, "r²SCAN-D4": 287.7, "ωB97M(2)": 325.4, "CCSD(T)": 316.3}, {"member": "PCl2(NHtBu) (Z = Cl)", "ωB97M-V": 327.1, "PBE0-D3(BJ)": 311.0, "r²SCAN-D4": 296.2, "ωB97M(2)": 330.8, "CCSD(T)": 321.3}, {"member": "P(NHtBu)3 (Z = NHtBu, tert-butylamido)", "ωB97M-V": 319.5, "PBE0-D3(BJ)": 299.9, "r²SCAN-D4": 282.7, "ωB97M(2)": 320.3, "CCSD(T)": 313.4}], "agreement": {"margin": 4.0, "all methods": {"on_each_member's_sign": {"agree": 4, "disagree": 0}, "on_each_pair's_order": {"agree": 5, "disagree": 0, "too_close_to_tell": 1}}, "PBE0-D3(BJ) against ωB97M-V": {"on_each_member's_sign": {"agree": 4, "disagree": 0}, "on_each_pair's_order": {"agree": 5, "disagree": 0, "too_close_to_tell": 1}, "mean_difference": -17.1, "mean_absolute_difference_as_percent_of_the_mean_size": 5.3, "mean_absolute_difference_in_changes_between_members_as_percent_of_their_mean_size": 28.4}, "r²SCAN-D4 against ωB97M-V": {"on_each_member's_sign": {"agree": 4, "disagree": 0}, "on_each_pair's_order": {"agree": 5, "disagree": 0, "too_close_to_tell": 1}, "mean_difference": -33.8, "mean_absolute_difference_as_percent_of_the_mean_size": 10.6, "mean_absolute_difference_in_changes_between_members_as_percent_of_their_mean_size": 31.2}, "ωB97M(2) against ωB97M-V": {"on_each_member's_sign": {"agree": 4, "disagree": 0}, "on_each_pair's_order": {"agree": 5, "disagree": 0, "too_close_to_tell": 1}, "mean_difference": 2.22, "mean_absolute_difference_as_percent_of_the_mean_size": 0.7, "mean_absolute_difference_in_changes_between_members_as_percent_of_their_mean_size": 15.0}, "CCSD(T) against ωB97M-V": {"on_each_member's_sign": {"agree": 4, "disagree": 0}, "on_each_pair's_order": {"agree": 5, "disagree": 0, "too_close_to_tell": 1}, "mean_difference": -6.73, "mean_absolute_difference_as_percent_of_the_mean_size": 2.1, "mean_absolute_difference_in_changes_between_members_as_percent_of_their_mean_size": 13.4}}}, {"quantity": "the length of the bond that breaks, in Å", "methods_and_checks": ["Relaxed in PBE0-D3(BJ), in the DFT code. On 33 measured gas-phase bond lengths, PBE0-D3(BJ) is off by a mean of 0.009 Å (0.5%), and passes the marks that were set beforehand."], "members": [{"member": "PH2(NHtBu) (Z = H)", "PBE0-D3(BJ)": 1.692}, {"member": "PMe2(NHtBu) (Z = Me)", "PBE0-D3(BJ)": 1.703}, {"member": "PCl2(NHtBu) (Z = Cl)", "PBE0-D3(BJ)": 1.657}, {"member": "P(NHtBu)3 (Z = NHtBu, tert-butylamido)", "PBE0-D3(BJ)": 1.715}]}]}